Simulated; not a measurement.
{"series": "On LiF(100), SiL₄ hands one L to one Li atom, and leaves with one of the surface's halogen atoms", "what_changes": "the ligand L", "about": "These values are gathered from the members' own records, and the series may have further members that aren't given here. A pair of members is compared in the methods that have both. The methods disagree on it if two put it in opposite orders, each by more than any stated margin, and it's otherwise too close to tell if one is within that margin. Signs are counted likewise. A percentage is null where the mean size is within the margin. Agreement between methods doesn't show that they're right.", "quantities": [{"quantity": "the barrier from the lowest earlier minimum on the surface to the saddle, in eV", "methods_and_checks": ["A model of a step in thermal atomic layer etching. Materials and reagents are varied systematically, so this pair needn't be a known or workable etch. A star marks what is bound to the surface. Each gas is the one written molecule, though some would condense or form dimers, as those of Al and Ga do strongly. Plane-wave PAW DFT on slabs in the DFT code, with no zero-point terms. A learned potential proposed the structures, r²SCAN+rVV10 converged them, and any other method is a single point on those. This sort missed our check against the temperatures at which chlorosilanes begin to exchange Cl for F on fluoride powders, which tests only an order. Over 14 cases, the path's highest point over the free reagent in r²SCAN+rVV10 put 16 of 22 like pairs (73%) in the measured order, where the mark was 75% and chance gives 50%. No other reagent or sort of surface was tested. Si(CH₃)₄, which doesn't react, lay above SiCl₄ on 5 of the 5 fluorides that have both values, where the mark was 5 of 6. No single step's measured barrier was found. RPBE has no dispersion term, so can put a state that dispersion binds, as it does a large adsorbed molecule, far too high. The methods' agreement is therefore also counted without it. A search with twice the effort and another seed led DFT to a highest saddle or a product over 0.1 eV lower in 8 of 28 repeated cases (by up to 1.19 eV), and to another sort of outcome in 3. On bare oxides alone, it found a lower one in 4 of 7. "], "members": [{"member": "Br", "note": "F* + SiBr₄ → Br* + SiFBr₃. Si goes to a bridging F of the same Li atom. Its own record lists a doubt. Its saddle is very loose, or another motion's.", "r²SCAN+rVV10": 0.9, "HSE06-D3(BJ)": 0.85, "rev-vdW-DF2": 0.93, "RPBE": 1.03, "ωB97M-V": 0.9}, {"member": "CH₃", "note": "F* + Si(CH₃)₄ → CH₃* + SiF(CH₃)₃. Si goes to a bridging F of the same Li atom. Its own record lists a doubt.", "r²SCAN+rVV10": 2.96, "HSE06-D3(BJ)": 2.94, "rev-vdW-DF2": 2.93, "RPBE": 3.22, "ωB97M-V": 2.93}, {"member": "Cl", "note": "F* + SiCl₄ → Cl* + SiFCl₃. Si goes to a bridging F of the same Li atom. The Si–F bond is already made at the path's start, so its saddle is only a later part's, and an earlier one may lie higher. No path was converged up to one of its minima, so a higher saddle may lie there. In r²SCAN+rVV10 another proposed path, which wasn't followed, has a saddle 0.4 eV lower. Its own record lists a doubt.", "r²SCAN+rVV10": 0.98, "HSE06-D3(BJ)": 0.93, "rev-vdW-DF2": 0.99, "RPBE": 1.06, "ωB97M-V": 0.98}, {"member": "H", "note": "F* + SiH₄ → H* + SiH₃F. Si goes to a bridging F that isn't bonded to that Li atom. Its path ends far above the lowest product."}, {"member": "I", "note": "F* + SiI₄ → I* + SiFI₃. Si goes to a bridging F of the same Li atom. In r²SCAN+rVV10 this path's own products lie 0.7 eV above the saddle. Its path ends far above the lowest product."}], "agreement": {"margin": 0.03, "all methods but RPBE": {"on_each_member's_sign": {"agree": 3, "disagree": 0}, "on_each_pair's_order": {"agree": 3, "disagree": 0}}, "all methods": {"on_each_member's_sign": {"agree": 3, "disagree": 0}, "on_each_pair's_order": {"agree": 2, "disagree": 0, "too_close_to_tell": 1}}, "HSE06-D3(BJ) against r²SCAN+rVV10": {"on_each_member's_sign": {"agree": 3, "disagree": 0}, "on_each_pair's_order": {"agree": 3, "disagree": 0}, "mean_difference": -0.04, "mean_absolute_difference_as_percent_of_the_mean_size": 2.5, "mean_absolute_difference_in_changes_between_members_as_percent_of_their_mean_size": 1.5}, "rev-vdW-DF2 against r²SCAN+rVV10": {"on_each_member's_sign": {"agree": 3, "disagree": 0}, "on_each_pair's_order": {"agree": 3, "disagree": 0}, "mean_difference": 0.00333, "mean_absolute_difference_as_percent_of_the_mean_size": 1.4, "mean_absolute_difference_in_changes_between_members_as_percent_of_their_mean_size": 2.9}, "ωB97M-V against r²SCAN+rVV10": {"on_each_member's_sign": {"agree": 3, "disagree": 0}, "on_each_pair's_order": {"agree": 3, "disagree": 0}, "mean_difference": -0.01, "mean_absolute_difference_as_percent_of_the_mean_size": 0.6, "mean_absolute_difference_in_changes_between_members_as_percent_of_their_mean_size": 1.5}, "RPBE against r²SCAN+rVV10": {"on_each_member's_sign": {"agree": 3, "disagree": 0}, "on_each_pair's_order": {"agree": 2, "disagree": 0, "too_close_to_tell": 1}, "mean_difference": 0.157, "mean_absolute_difference_as_percent_of_the_mean_size": 9.7, "mean_absolute_difference_in_changes_between_members_as_percent_of_their_mean_size": 8.7}}}, {"quantity": "the largest rise on the whole way from the reactants to the products, any desorption included, in eV", "methods_and_checks": ["A model of a step in thermal atomic layer etching. Materials and reagents are varied systematically, so this pair needn't be a known or workable etch. A star marks what is bound to the surface. Each gas is the one written molecule, though some would condense or form dimers, as those of Al and Ga do strongly. Plane-wave PAW DFT on slabs in the DFT code, with no zero-point terms. A learned potential proposed the structures, r²SCAN+rVV10 converged them, and any other method is a single point on those. This sort missed our check against the temperatures at which chlorosilanes begin to exchange Cl for F on fluoride powders, which tests only an order. Over 14 cases, the path's highest point over the free reagent in r²SCAN+rVV10 put 16 of 22 like pairs (73%) in the measured order, where the mark was 75% and chance gives 50%. No other reagent or sort of surface was tested. Si(CH₃)₄, which doesn't react, lay above SiCl₄ on 5 of the 5 fluorides that have both values, where the mark was 5 of 6. No single step's measured barrier was found. RPBE has no dispersion term, so can put a state that dispersion binds, as it does a large adsorbed molecule, far too high. The methods' agreement is therefore also counted without it. A search with twice the effort and another seed led DFT to a highest saddle or a product over 0.1 eV lower in 8 of 28 repeated cases (by up to 1.19 eV), and to another sort of outcome in 3. On bare oxides alone, it found a lower one in 4 of 7. "], "members": [{"member": "Br", "note": "F* + SiBr₄ → Br* + SiFBr₃. Si goes to a bridging F of the same Li atom. Its own record lists a doubt. Its saddle is very loose, or another motion's.", "r²SCAN+rVV10": 0.9, "HSE06-D3(BJ)": 0.85, "rev-vdW-DF2": 0.93, "RPBE": 1.31, "ωB97M-V": 0.9}, {"member": "CH₃", "note": "F* + Si(CH₃)₄ → CH₃* + SiF(CH₃)₃. Si goes to a bridging F of the same Li atom. A rearrangement probably hides the desorption's cost, so it may be far too low. Its own record lists a doubt.", "r²SCAN+rVV10": 2.96, "HSE06-D3(BJ)": 2.94, "rev-vdW-DF2": 2.93, "RPBE": 3.42, "ωB97M-V": 2.93}, {"member": "Cl", "note": "F* + SiCl₄ → Cl* + SiFCl₃. Si goes to a bridging F of the same Li atom. The Si–F bond is already made at the path's start, so its saddle is only a later part's, and an earlier one may lie higher. No path was converged up to one of its minima, so a higher saddle may lie there. In r²SCAN+rVV10 another proposed path, which wasn't followed, has a saddle 0.4 eV lower. Its own record lists a doubt.", "r²SCAN+rVV10": 0.98, "HSE06-D3(BJ)": 0.93, "rev-vdW-DF2": 0.99, "RPBE": 1.33, "ωB97M-V": 0.98}, {"member": "H", "note": "F* + SiH₄ → H* + SiH₃F. Si goes to a bridging F that isn't bonded to that Li atom. Its path ends far above the lowest product."}, {"member": "I", "note": "F* + SiI₄ → I* + SiFI₃. Si goes to a bridging F of the same Li atom. In r²SCAN+rVV10 this path's own products lie 0.7 eV above the saddle. Its path ends far above the lowest product."}], "agreement": {"margin": 0.03, "all methods but RPBE": {"on_each_member's_sign": {"agree": 3, "disagree": 0}, "on_each_pair's_order": {"agree": 3, "disagree": 0}}, "all methods": {"on_each_member's_sign": {"agree": 3, "disagree": 0}, "on_each_pair's_order": {"agree": 2, "disagree": 0, "too_close_to_tell": 1}}, "HSE06-D3(BJ) against r²SCAN+rVV10": {"on_each_member's_sign": {"agree": 3, "disagree": 0}, "on_each_pair's_order": {"agree": 3, "disagree": 0}, "mean_difference": -0.04, "mean_absolute_difference_as_percent_of_the_mean_size": 2.5, "mean_absolute_difference_in_changes_between_members_as_percent_of_their_mean_size": 1.5}, "rev-vdW-DF2 against r²SCAN+rVV10": {"on_each_member's_sign": {"agree": 3, "disagree": 0}, "on_each_pair's_order": {"agree": 3, "disagree": 0}, "mean_difference": 0.00333, "mean_absolute_difference_as_percent_of_the_mean_size": 1.4, "mean_absolute_difference_in_changes_between_members_as_percent_of_their_mean_size": 2.9}, "ωB97M-V against r²SCAN+rVV10": {"on_each_member's_sign": {"agree": 3, "disagree": 0}, "on_each_pair's_order": {"agree": 3, "disagree": 0}, "mean_difference": -0.01, "mean_absolute_difference_as_percent_of_the_mean_size": 0.6, "mean_absolute_difference_in_changes_between_members_as_percent_of_their_mean_size": 1.5}, "RPBE against r²SCAN+rVV10": {"on_each_member's_sign": {"agree": 3, "disagree": 0}, "on_each_pair's_order": {"agree": 2, "disagree": 0, "too_close_to_tell": 1}, "mean_difference": 0.407, "mean_absolute_difference_as_percent_of_the_mean_size": 25.2, "mean_absolute_difference_in_changes_between_members_as_percent_of_their_mean_size": 5.3}}}, {"quantity": "the saddle's energy from the gas, in eV", "methods_and_checks": ["A model of a step in thermal atomic layer etching. Materials and reagents are varied systematically, so this pair needn't be a known or workable etch. A star marks what is bound to the surface. Each gas is the one written molecule, though some would condense or form dimers, as those of Al and Ga do strongly. Plane-wave PAW DFT on slabs in the DFT code, with no zero-point terms. A learned potential proposed the structures, r²SCAN+rVV10 converged them, and any other method is a single point on those. This sort missed our check against the temperatures at which chlorosilanes begin to exchange Cl for F on fluoride powders, which tests only an order. Over 14 cases, the path's highest point over the free reagent in r²SCAN+rVV10 put 16 of 22 like pairs (73%) in the measured order, where the mark was 75% and chance gives 50%. No other reagent or sort of surface was tested. Si(CH₃)₄, which doesn't react, lay above SiCl₄ on 5 of the 5 fluorides that have both values, where the mark was 5 of 6. No single step's measured barrier was found. RPBE has no dispersion term, so can put a state that dispersion binds, as it does a large adsorbed molecule, far too high. The methods' agreement is therefore also counted without it. A search with twice the effort and another seed led DFT to a highest saddle or a product over 0.1 eV lower in 8 of 28 repeated cases (by up to 1.19 eV), and to another sort of outcome in 3. On bare oxides alone, it found a lower one in 4 of 7. "], "members": [{"member": "Br", "note": "F* + SiBr₄ → Br* + SiFBr₃. Si goes to a bridging F of the same Li atom. Its own record lists a doubt. Its saddle is very loose, or another motion's.", "r²SCAN+rVV10": 0.45, "HSE06-D3(BJ)": 0.06, "rev-vdW-DF2": 0.59, "RPBE": 1.31, "ωB97M-V": 0.46}, {"member": "CH₃", "note": "F* + Si(CH₃)₄ → CH₃* + SiF(CH₃)₃. Si goes to a bridging F of the same Li atom. Its own record lists a doubt.", "r²SCAN+rVV10": 2.64, "HSE06-D3(BJ)": 2.42, "rev-vdW-DF2": 2.69, "RPBE": 3.42, "ωB97M-V": 2.62}, {"member": "Cl", "note": "F* + SiCl₄ → Cl* + SiFCl₃. Si goes to a bridging F of the same Li atom. The Si–F bond is already made at the path's start, so its saddle is only a later part's, and an earlier one may lie higher. No path was converged up to one of its minima, so a higher saddle may lie there. In r²SCAN+rVV10 another proposed path, which wasn't followed, has a saddle 0.4 eV lower. Its own record lists a doubt.", "r²SCAN+rVV10": 0.57, "HSE06-D3(BJ)": 0.28, "rev-vdW-DF2": 0.69, "RPBE": 1.33, "ωB97M-V": 0.59}, {"member": "H", "note": "F* + SiH₄ → H* + SiH₃F. Si goes to a bridging F that isn't bonded to that Li atom. Its path ends far above the lowest product."}, {"member": "I", "note": "F* + SiI₄ → I* + SiFI₃. Si goes to a bridging F of the same Li atom. In r²SCAN+rVV10 this path's own products lie 0.7 eV above the saddle. Its path ends far above the lowest product."}], "agreement": {"margin": 0.03, "all methods but RPBE": {"on_each_member's_sign": {"agree": 3, "disagree": 0}, "on_each_pair's_order": {"agree": 3, "disagree": 0}}, "all methods": {"on_each_member's_sign": {"agree": 3, "disagree": 0}, "on_each_pair's_order": {"agree": 2, "disagree": 0, "too_close_to_tell": 1}}, "HSE06-D3(BJ) against r²SCAN+rVV10": {"on_each_member's_sign": {"agree": 3, "disagree": 0}, "on_each_pair's_order": {"agree": 3, "disagree": 0}, "mean_difference": -0.3, "mean_absolute_difference_as_percent_of_the_mean_size": 24.6, "mean_absolute_difference_in_changes_between_members_as_percent_of_their_mean_size": 7.8}, "rev-vdW-DF2 against r²SCAN+rVV10": {"on_each_member's_sign": {"agree": 3, "disagree": 0}, "on_each_pair's_order": {"agree": 3, "disagree": 0}, "mean_difference": 0.103, "mean_absolute_difference_as_percent_of_the_mean_size": 8.5, "mean_absolute_difference_in_changes_between_members_as_percent_of_their_mean_size": 4.1}, "ωB97M-V against r²SCAN+rVV10": {"on_each_member's_sign": {"agree": 3, "disagree": 0}, "on_each_pair's_order": {"agree": 3, "disagree": 0}, "mean_difference": 0.00333, "mean_absolute_difference_as_percent_of_the_mean_size": 1.4, "mean_absolute_difference_in_changes_between_members_as_percent_of_their_mean_size": 1.8}, "RPBE against r²SCAN+rVV10": {"on_each_member's_sign": {"agree": 3, "disagree": 0}, "on_each_pair's_order": {"agree": 2, "disagree": 0, "too_close_to_tell": 1}, "mean_difference": 0.8, "mean_absolute_difference_as_percent_of_the_mean_size": 65.6, "mean_absolute_difference_in_changes_between_members_as_percent_of_their_mean_size": 4.6}}}, {"quantity": "the adsorption energy, in eV", "methods_and_checks": ["A model of a step in thermal atomic layer etching. Materials and reagents are varied systematically, so this pair needn't be a known or workable etch. A star marks what is bound to the surface. Each gas is the one written molecule, though some would condense or form dimers, as those of Al and Ga do strongly. Plane-wave PAW DFT on slabs in the DFT code, with no zero-point terms. A learned potential proposed the structures, r²SCAN+rVV10 converged them, and any other method is a single point on those. This sort missed our check against the temperatures at which chlorosilanes begin to exchange Cl for F on fluoride powders, which tests only an order. Over 14 cases, the path's highest point over the free reagent in r²SCAN+rVV10 put 16 of 22 like pairs (73%) in the measured order, where the mark was 75% and chance gives 50%. No other reagent or sort of surface was tested. Si(CH₃)₄, which doesn't react, lay above SiCl₄ on 5 of the 5 fluorides that have both values, where the mark was 5 of 6. No single step's measured barrier was found. RPBE has no dispersion term, so can put a state that dispersion binds, as it does a large adsorbed molecule, far too high. The methods' agreement is therefore also counted without it. A search with twice the effort and another seed led DFT to a highest saddle or a product over 0.1 eV lower in 8 of 28 repeated cases (by up to 1.19 eV), and to another sort of outcome in 3. On bare oxides alone, it found a lower one in 4 of 7. "], "members": [{"member": "Br", "note": "F* + SiBr₄ → Br* + SiFBr₃. Its own record lists a doubt.", "r²SCAN+rVV10": -0.45, "HSE06-D3(BJ)": -0.79, "rev-vdW-DF2": -0.34, "RPBE": 0.29, "ωB97M-V": -0.45}, {"member": "CH₃", "note": "F* + Si(CH₃)₄ → CH₃* + SiF(CH₃)₃. Its own record lists a doubt.", "r²SCAN+rVV10": -0.32, "HSE06-D3(BJ)": -0.51, "rev-vdW-DF2": -0.25, "RPBE": 0.2, "ωB97M-V": -0.31}, {"member": "Cl", "note": "F* + SiCl₄ → Cl* + SiFCl₃. Its own record lists a doubt.", "r²SCAN+rVV10": -0.41, "HSE06-D3(BJ)": -0.65, "rev-vdW-DF2": -0.3, "RPBE": 0.27, "ωB97M-V": -0.4}, {"member": "H", "note": "F* + SiH₄ → H* + SiH₃F. Its own record lists a doubt.", "r²SCAN+rVV10": -0.23, "HSE06-D3(BJ)": -0.35, "rev-vdW-DF2": -0.17, "RPBE": 0.13, "ωB97M-V": -0.23}, {"member": "I", "note": "F* + SiI₄ → I* + SiFI₃. Its own record lists a doubt.", "r²SCAN+rVV10": -0.5, "HSE06-D3(BJ)": -0.98, "rev-vdW-DF2": -0.39, "RPBE": 0.3, "ωB97M-V": -0.52}], "agreement": {"margin": 0.03, "all methods but RPBE": {"on_each_member's_sign": {"agree": 5, "disagree": 0}, "on_each_pair's_order": {"agree": 10, "disagree": 0}}, "all methods": {"on_each_member's_sign": {"agree": 0, "disagree": 5}, "on_each_pair's_order": {"agree": 0, "disagree": 7, "too_close_to_tell": 3}}, "HSE06-D3(BJ) against r²SCAN+rVV10": {"on_each_member's_sign": {"agree": 5, "disagree": 0}, "on_each_pair's_order": {"agree": 10, "disagree": 0}, "mean_difference": -0.274, "mean_absolute_difference_as_percent_of_the_mean_size": 71.7, "mean_absolute_difference_in_changes_between_members_as_percent_of_their_mean_size": 129.9}, "rev-vdW-DF2 against r²SCAN+rVV10": {"on_each_member's_sign": {"agree": 5, "disagree": 0}, "on_each_pair's_order": {"agree": 10, "disagree": 0}, "mean_difference": 0.092, "mean_absolute_difference_as_percent_of_the_mean_size": 24.1, "mean_absolute_difference_in_changes_between_members_as_percent_of_their_mean_size": 20.9}, "ωB97M-V against r²SCAN+rVV10": {"on_each_member's_sign": {"agree": 5, "disagree": 0}, "on_each_pair's_order": {"agree": 10, "disagree": 0}, "mean_difference": 0.0, "mean_absolute_difference_as_percent_of_the_mean_size": 2.1, "mean_absolute_difference_in_changes_between_members_as_percent_of_their_mean_size": 10.4}, "RPBE against r²SCAN+rVV10": {"on_each_member's_sign": {"agree": 0, "disagree": 5}, "on_each_pair's_order": {"agree": 0, "disagree": 7, "too_close_to_tell": 3}, "mean_difference": 0.62, "mean_absolute_difference_as_percent_of_the_mean_size": 162.3, "mean_absolute_difference_in_changes_between_members_as_percent_of_their_mean_size": 164.2}}}, {"quantity": "the reaction energy, in eV", "methods_and_checks": ["A model of a step in thermal atomic layer etching. Materials and reagents are varied systematically, so this pair needn't be a known or workable etch. A star marks what is bound to the surface. Each gas is the one written molecule, though some would condense or form dimers, as those of Al and Ga do strongly. Plane-wave PAW DFT on slabs in the DFT code, with no zero-point terms. A learned potential proposed the structures, r²SCAN+rVV10 converged them, and any other method is a single point on those. This sort missed our check against the temperatures at which chlorosilanes begin to exchange Cl for F on fluoride powders, which tests only an order. Over 14 cases, the path's highest point over the free reagent in r²SCAN+rVV10 put 16 of 22 like pairs (73%) in the measured order, where the mark was 75% and chance gives 50%. No other reagent or sort of surface was tested. Si(CH₃)₄, which doesn't react, lay above SiCl₄ on 5 of the 5 fluorides that have both values, where the mark was 5 of 6. No single step's measured barrier was found. RPBE has no dispersion term, so can put a state that dispersion binds, as it does a large adsorbed molecule, far too high. The methods' agreement is therefore also counted without it. A search with twice the effort and another seed led DFT to a highest saddle or a product over 0.1 eV lower in 8 of 28 repeated cases (by up to 1.19 eV), and to another sort of outcome in 3. On bare oxides alone, it found a lower one in 4 of 7. "], "members": [{"member": "Br", "note": "F* + SiBr₄ → Br* + SiFBr₃. Its own record lists a doubt.", "r²SCAN+rVV10": -0.22, "HSE06-D3(BJ)": -0.34, "rev-vdW-DF2": -0.07, "RPBE": 0.02, "ωB97M-V": -0.26}, {"member": "CH₃", "note": "F* + Si(CH₃)₄ → CH₃* + SiF(CH₃)₃. Its own record lists a doubt.", "r²SCAN+rVV10": 1.95, "HSE06-D3(BJ)": 1.9, "rev-vdW-DF2": 1.99, "RPBE": 2.03, "ωB97M-V": 1.93}, {"member": "Cl", "note": "F* + SiCl₄ → Cl* + SiFCl₃. Its own record lists a doubt.", "r²SCAN+rVV10": -0.25, "HSE06-D3(BJ)": -0.34, "rev-vdW-DF2": -0.12, "RPBE": -0.02, "ωB97M-V": -0.27}, {"member": "H", "note": "F* + SiH₄ → H* + SiH₃F. The surface after is in the lowest form that was found with the ligand on that atom, and not the path's own. Its own record lists a doubt.", "r²SCAN+rVV10": 1.51, "rev-vdW-DF2": 1.46, "RPBE": 1.4, "HSE06-D3(BJ)": 1.44, "ωB97M-V": 1.42}, {"member": "I", "note": "F* + SiI₄ → I* + SiFI₃. The surface after is in the lowest form that was found with the ligand on that atom, and not the path's own. Its own record lists a doubt.", "r²SCAN+rVV10": -0.09, "rev-vdW-DF2": 0.07, "RPBE": 0.14, "HSE06-D3(BJ)": -0.25, "ωB97M-V": -0.16}], "agreement": {"margin": 0.03, "all methods but RPBE": {"on_each_member's_sign": {"agree": 4, "disagree": 1}, "on_each_pair's_order": {"agree": 9, "disagree": 0, "too_close_to_tell": 1}}, "all methods": {"on_each_member's_sign": {"agree": 2, "disagree": 1, "too_close_to_tell": 2}, "on_each_pair's_order": {"agree": 9, "disagree": 0, "too_close_to_tell": 1}}, "HSE06-D3(BJ) against r²SCAN+rVV10": {"on_each_member's_sign": {"agree": 5, "disagree": 0}, "on_each_pair's_order": {"agree": 9, "disagree": 0, "too_close_to_tell": 1}, "mean_difference": -0.098, "mean_absolute_difference_as_percent_of_the_mean_size": 12.2, "mean_absolute_difference_in_changes_between_members_as_percent_of_their_mean_size": 4.4}, "rev-vdW-DF2 against r²SCAN+rVV10": {"on_each_member's_sign": {"agree": 4, "disagree": 1}, "on_each_pair's_order": {"agree": 9, "disagree": 0, "too_close_to_tell": 1}, "mean_difference": 0.086, "mean_absolute_difference_as_percent_of_the_mean_size": 13.2, "mean_absolute_difference_in_changes_between_members_as_percent_of_their_mean_size": 8.6}, "ωB97M-V against r²SCAN+rVV10": {"on_each_member's_sign": {"agree": 5, "disagree": 0}, "on_each_pair's_order": {"agree": 9, "disagree": 0, "too_close_to_tell": 1}, "mean_difference": -0.048, "mean_absolute_difference_as_percent_of_the_mean_size": 6.0, "mean_absolute_difference_in_changes_between_members_as_percent_of_their_mean_size": 3.1}, "RPBE against r²SCAN+rVV10": {"on_each_member's_sign": {"agree": 2, "disagree": 1, "too_close_to_tell": 2}, "on_each_pair's_order": {"agree": 9, "disagree": 0, "too_close_to_tell": 1}, "mean_difference": 0.134, "mean_absolute_difference_as_percent_of_the_mean_size": 22.1, "mean_absolute_difference_in_changes_between_members_as_percent_of_their_mean_size": 13.9}}}]}